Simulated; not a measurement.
{"formula": "Ni3Ga2S2", "space_group": "R-3m", "property": "Bader charges", "method": {"name": "r²SCAN, with Bader's analysis of the density", "program": "our DFT code", "known_error": "In our tests on over 100 crystals, our DFT code's and VASP's mean charges of an element differed by 0.01 e in the median, and by about 0.3 e at most, in perchlorates, where our DFT code's match a calculation with all the electrons."}, "notes": ["A Bader charge is not an oxidation state: in a salt it's usually smaller, and in an alloy it also counts how the atoms share the space.", "Our own script averages the atoms' charges, and gives any maximum of the density on a bond between two like atoms of a non-metal or metalloid to those atoms.", "Electrons between the atoms, as in an electride, count as an atom's unless the density has a maximum there."], "caution": "The crystal's structure or ground state is in some doubt; see the notes after the results.", "structure": {"cell": {"a": 5.171, "c": 12.829}, "sites": [["Ni", "9d", 0.5, 0, 0.5], ["Ga", "3a", 0, 0, 0], ["Ga", "3b", 0, 0, 0.5], ["S", "6c", 0, 0, 0.2858]], "relaxed_in": "r²SCAN", "starting_structure": "a calculated one from the Alexandria database"}, "values": {"mean_charges_e": {"Ni": 0.09, "Ga": 0.57, "S": -0.7}, "mean_basin_volumes_Å3": {"Ni": 11.5, "Ga": 14.4, "S": 17.9}}, "ground_state": {"method": "r²SCAN", "program": "our DFT code", "energy_above_hull_meV_per_atom": 106, "magnetic_order": "ferromagnetic", "kind_of_order_is_decided_in_this_method": false}, "notes_on_the_results": {"notes": ["The remaining notes are on the crystal's structure and ground state.", "The magnetic order is undecided, since the lowest states are too close to rank with confidence. DFT often gives a metal weak moments that the real one lacks, so this one's may not be real."]}, "run_times": {"this_property": ["Our DFT code, r²SCAN single point with Bader charges (7 atoms, 1,024 k-points, spin-polarised): 1.8 min on 4 vCPUs (AMD EPYC)."]}}